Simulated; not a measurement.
{"formula": "CaEuCu2Sb2", "space_group": "P-3m1", "property": "band gap", "method": {"name": "HSE06, without phonons or spin–orbit coupling", "program": "dft", "known_error": "In our tests HSE06 closed several narrow gaps, of up to 0.3 eV, and an optical one of 0.75 eV. A zero can also be false where the real crystal has a lower symmetry."}, "notes": ["The run keeps the crystal's symmetry, so it could miss a gap that needs orbitals or charges to order.", "The remaining notes are on the crystal's structure and ground state.", "r²SCAN puts Eu's filled 4f levels too high, which narrows the gap of a compound of divalent Eu or closes it, and its volume can be 5% too small.", "r²SCAN can choose the wrong magnetic order in a metal."], "caution": "The crystal's structure or ground state is in some doubt; see the notes after the results.", "structure": {"cell": {"a": 4.449, "c": 8.402}, "sites": [["Ca", "1a", 0, 0, 0], ["Eu", "1b", 0, 0, 0.5], ["Cu", "2d", "1/3", "2/3", 0.2446], ["Sb", "2d", "1/3", "2/3", 0.7551]], "relaxed_in": "r²SCAN", "starting_structure": "a calculated one from the Open Quantum Materials Database"}, "values": {"band_gap_eV": 0.0}, "ground_state": {"method": "r²SCAN", "program": "dft", "energy_above_hull_meV_per_atom": 0, "band_gap_eV": 0.0, "band_gap_with_spin_orbit_eV": 0.0, "magnetic_order": "ferromagnetic", "kind_of_order_is_decided_in_this_method": false}, "notes_on_the_results": {"notes": ["It isn't counted as a half-metal in HSE06: the minority spin has a gap of 0.34 eV, but the Fermi level lies at or beyond its lower edge.", "The remaining notes are on the crystal's structure and ground state.", "The magnetic order is undecided, since the lowest states are too close to rank with confidence.", "Spin–orbit coupling takes the ground state's density of states at the Fermi level from 0.14 to 0.31 per eV per atom."]}, "run_times": {"this_property": ["HSE06 single point, 2 runs (6 atoms, 144 k-points, spin-polarised): 29 to 39 s each on 16 vCPUs.", "PBEsol+U single point, 2 runs (6 atoms, 36 k-points, spin-polarised): 7 to 9 s each on 4 vCPUs (Intel Xeon).", "PBEsol+U search for the lowest filling of the orbitals (6 atoms, 36 k-points, spin-polarised, light settings): 13 s on 4 vCPUs (Intel Xeon).", "Together these used 20 vCPU-minutes."]}}